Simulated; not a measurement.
{"formula": "Sr2CoTaO6", "space_group": "Fm-3m", "property": "electronic permittivity and Born charges", "method": {"name": "HSE06 perturbation theory, with the ions held, on the structure from r²SCAN+U (U = 2.3 eV on Co)", "program": "dft", "known_error": "In our tests of HSE06 on 19 crystals without moments, the electronic permittivity was typically 2% from the measured one, and at worst 35% too low."}, "notes": ["The indices and the reflectance, at normal incidence, hold well below the gap and above the vibrations, and the polarisability is by Clausius and Mossotti's relation.", "Tensors have x along a and y in the plane of a and b, and a Born tensor is that of the atom at its site's listed position, with a row for each direction of the field.", "The structure's stability wasn't tested in HSE06.", "The values leave out spin–orbit coupling.", "The remaining notes are on the crystal's structure and ground state.", "In a compound of low-spin Fe, Co or Ni without moments, the gap in r²SCAN+U can be too wide as well as too narrow."], "structure": {"cell": {"a": 7.773}, "sites": [["Sr", "8c", 0.25, 0.25, 0.25], ["Co", "4a", 0, 0, 0], ["Ta", "4b", 0.5, 0.5, 0.5], ["O", "24e", 0.2464, 0, 0]], "relaxed_in": "r²SCAN+U (U = 2.3 eV on Co)", "starting_structure": "a calculated one from the Open Quantum Materials Database"}, "values": {"electronic_permittivity": 4.86, "refractive_index": 2.2, "principal_refractive_indices": [2.204, 2.204, 2.204], "birefringence": 0.0, "reflectance_below_the_gap": 0.141, "electronic_polarisability_Å3_per_formula_unit": 15.8, "electronic_permittivity_tensor": [[4.86, 0, 0], [0, 4.86, 0], [0, 0, 4.86]], "born_charges_e": [{"site": "Sr", "mean": 2.57}, {"site": "Co", "mean": 3.25}, {"site": "Ta", "mean": 7.44}, {"site": "O", "mean": -2.64, "tensor": [[-4.69, 0, 0], [0, -1.61, 0], [0, 0, -1.61]]}]}, "ground_state": {"method": "r²SCAN+U", "program": "dft", "energy_above_hull_meV_per_atom": 0, "magnetic_order": "none"}, "run_times": {"this_property": ["HSE06 single point (10 atoms, 4×4×4 k-mesh): 19 s on 16 vCPUs (AMD EPYC).", "HSE06 DFPT permittivity and Born charges with their ground state (10 atoms, 4×4×4 k-mesh): 44 s on 16 vCPUs (AMD EPYC).", "Together these used 17 vCPU-minutes."]}}